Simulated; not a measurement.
{"formula": "CsPu(AsO4)2", "space_group": "P-3", "property": "relaxed structure and formation energy", "method": {"name": "r²SCAN", "program": "dft", "known_error": "On compounds of Pa to Cm in our tests, with or without rVV10, it missed over 50 measured formation enthalpies by 0.07 to 0.08 eV per atom and 147 volumes by 2.2% on average."}, "notes": ["A learned potential took the relaxation's first steps, and DFT finished it. No distortion of lower symmetry was looked for, except any that an order of spins or orbitals brings, so the crystal may be unstable against one.", "The values with spin–orbit coupling rest on a further run, with no atom moved and the spins started along c. All the others leave it out. With Pa to Cm we haven't tested the coupling's effect on the formation energy against measurement, and it can differ much between functionals and between programs.", "The hull is built from a list of measured and predicted phases of these elements, in the same method. Most of those were relaxed by a learned potential and then loosely by DFT, which in a few left the potential's cell as it was.", "In our tests the cohesive energies of Th to Cm missed by up to 1 eV per atom.", "The density takes Pu's mass number as 244.", "A label such as O1 counts that element's sites, in the structure's order.", "Our list of phases has no other structure of this formula, so none was compared.", "A partly filled 5f shell has several states in r²SCAN, and a calculation can end in one that is up to 0.1 eV per atom above the lowest, with another gap and another ranking of the magnetic orders.", "The moments on plutonium are the spins alone, without the orbital moment, which opposes the spin and is usually as large or larger. The real moments on plutonium, and their order, may be quite different, or they may vanish.", "Plutonium has no stable isotope, so this crystal is radioactive.", "r²SCAN can choose the wrong magnetic order, or give one to a crystal that really has none."], "structure": {"cell": {"a": 5.26, "c": 9.411}, "sites": [["Cs", "1a", 0, 0, 0], ["Pu", "1b", 0, 0, 0.5], ["As", "2d", "1/3", "2/3", 0.2932], ["O", "2d", "1/3", "2/3", 0.12], ["O", "6g", 0.0546, 0.348, 0.3635]], "relaxed_in": "r²SCAN", "before_relaxation": {"source": "a calculated one from the Alexandria database", "space_group": "P-3", "cell": {"a": 5.408, "c": 9.542}, "sites": [["Cs", "1a", 0, 0, 0], ["Pu", "1b", 0, 0, 0.5], ["As", "2d", "1/3", "2/3", 0.2958], ["O", "2d", "1/3", "2/3", 0.1213], ["O", "6g", 0.0652, 0.3454, 0.366]]}}, "values": {"formation_energy_eV_per_atom": -1.955, "energy_above_hull_meV_per_atom": 16, "cohesive_energy_eV_per_atom": 4.65, "band_gap_eV": 1.23, "gap_is_direct": false, "least_direct_gap_eV": 1.26, "density_g_per_cm3": 4.82, "volume_Å3_per_atom": 18.79, "magnetic_order": "ferromagnetic", "kind_of_order_is_decided_in_this_method": true, "net_moment_μB_per_formula_unit": 3.0, "formation_energy_with_spin_orbit_eV_per_atom": -1.984, "band_gap_with_spin_orbit_eV": 1.21, "dimensions_of_bonding": 3, "is_polar": false, "nearest_neighbours_Å": {"As–O": 1.63, "Pu–O": 2.13, "Cs–O": 3.24}, "neighbours": {"Cs": "12 O (6 at 3.24 and 6 at 3.82 Å)", "Pu": "6 O at 2.13 Å [PuO₆ octahedron]", "As": "4 O (1 at 1.63 and 3 at 1.71 Å) [AsO₄ tetrahedron, angles 106 to 113°]", "O1": "1 As at 1.63 Å and 3 Cs at 3.24 Å", "O2": "1 As at 1.71 Å, 1 Pu at 2.13 Å and 1 Cs at 3.82 Å"}, "shortest_distances_of_other_pairs_Å": {"Cs–As": 4.1}, "lowest_mixture_of_other_formulas": [{"formula": "CsAs3O8", "space_group": "C2/c", "share_of_atoms": 0.5, "formation_energy_eV_per_atom": -1.452, "structure_is_from": "the Materials Project"}, {"formula": "PuO2", "space_group": "Fm-3m", "share_of_atoms": 0.25, "formation_energy_eV_per_atom": -3.581, "structure_is_from": "the Materials Project"}, {"formula": "CsAsO3", "space_group": "P2_1/c", "share_of_atoms": 0.208, "formation_energy_eV_per_atom": -1.674, "structure_is_by_analogy": true}, {"formula": "O2", "space_group": "C2/m", "share_of_atoms": 0.042, "formation_energy_eV_per_atom": -0.028, "structure_is_from": "the Materials Project"}], "energy_above_that_mixture_meV_per_atom": 16}, "notes_on_the_results": {"notes": ["Through its 6 O, Pu shares corners with 6 As. Through its 4 O, As shares corners with 3 Pu. That count leaves out Cs.", "The formation energy is relative to bcc Cs, distorted δ-Pu (not its usual form, antiferromagnetic in r²SCAN, unlike the real metal), black As (not its usual form) and O₂ molecules.", "The band gap is indirect, from Γ to L. Both edges of the gap belong to the majority spin. The least direct gap within one spin lies at M. r²SCAN puts the filled 5f levels of plutonium too high and the empty ones too low, so the real gap may be much wider than r²SCAN's, as it was by 1.5 to 2 eV in our tests of three dioxides."]}, "run_times": {"relaxation_and_ground_state": ["The learned potential PET-OMat, first guess at the structure, which DFT may not use (12 atoms): 11 s on 4 vCPUs (AMD EPYC).", "r²SCAN single point, 4 runs (12 atoms): from 19 s (96 k-points, light settings) to 45 s (48 k-points, spin-polarised) on 4 vCPUs (Intel Xeon), summing to 2.2 min.", "r²SCAN single point, 12 runs (spin-polarised): from 17 s (24 atoms, 48 k-points, light settings) to 7.8 min (24 atoms, 80 k-points) on 16 vCPUs, summing to 22 min.", "r²SCAN relaxation, 3 runs (spin-polarised): from 70 s (12 atoms, 196 k-points, 8 steps) to 98 s (24 atoms, 24 k-points, 5 steps) on 16 vCPUs, summing to 4.0 min.", "r²SCAN single point with band energies, 2 runs (12 atoms, 168 k-points, spin-polarised): 4.2 min (bands at 56 k-points) and 6.0 min (bands at 133 k-points) on 16 vCPUs (Intel Xeon).", "r²SCAN single point with band energies (12 atoms, 32 k-points, bands at 18 k-points, spin-polarised): 3.0 min on 4 vCPUs (Intel Xeon).", "r²SCAN+SOC single point with band energies (12 atoms, 32 k-points, bands at 18 k-points): 57 s on 16 vCPUs (AMD EPYC).", "Together these used 10 vCPU-hours."]}}